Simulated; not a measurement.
{"series": "Capture at the (+1/0) level of Ga_In in bixbyite In₂O₃, alone and with a neighbouring defect", "what_changes": "the neighbour", "about": "These values are gathered from the members' own records, and the series may have further members that aren't given here. A pair of members is compared in the methods that have both. The methods disagree on it if two put it in opposite orders, each by more than any stated margin, and it's otherwise too close to tell if one is within that margin. Signs are counted likewise. A percentage is null where the mean size is within the margin. Agreement between methods doesn't show that they're right.", "quantities": [{"quantity": "the level above the valence band, in eV", "methods_and_checks": ["DFT, in supercells of 120 to 224 sites, with the screened hybrid HSE06, r²SCAN with 1/ε∞ of exact exchange (DD-r²SCAN), the middle-range hybrid HISS and plain r²SCAN. Each has its own band edges and its own curves, along the line between the two charges' minima. A small v is a vacancy. HSE06's levels passed their lab check, missing 55 measured ones, mostly in Si, Ge and GaN, by 0.13 eV on average (10% of the gap), while HISS's and r²SCAN's failed it. HSE06's differences within a host missed by 0.14 eV, nearly their own mean size, its only three in oxides were about 0.4 eV too shallow, and no gate oxide or silicon nitride was checked."], "members": [{"member": "Ga_In", "note": "It lies on site 1 of In's 2 kinds (6 O at a mean 2.18 Å in the crystal). Its own record has further notes.", "DD-r²SCAN": 0.77, "HISS": 0.73}, {"member": "Ga_In–v_In", "note": "It lies on site 2 of In's 2 kinds (6 O at a mean 2.19 Å in the crystal) and site 2 of In's 2 kinds (6 O at a mean 2.19 Å in the crystal). Its own record has further notes. The search for starts, in HSE06 or r²SCAN, met a state well under its own lowest Ga_In–v_In(+1), at this charge or another, in which the host had rearranged further or another defect had formed. That state wasn't taken as a start.", "DD-r²SCAN": 1.41, "HISS": 1.37, "r²SCAN": 0.28}, {"member": "Ga_In–O_i", "note": "It lies on site 2 of In's 2 kinds (6 O at a mean 2.19 Å in the crystal).", "HSE06": 1.12, "DD-r²SCAN": 1.56, "HISS": 1.54, "r²SCAN": 0.41}, {"member": "Ga_In–F_i", "note": "It lies on site 1 of In's 2 kinds (6 O at a mean 2.18 Å in the crystal). Its own record has further notes. The search for starts, in HSE06 or r²SCAN, met a state well under its own lowest Ga_In–F_i(+1), at this charge or another, in which the host had rearranged further or another defect had formed. That state wasn't taken as a start.", "DD-r²SCAN": 0.73}, {"member": "Ga_In–Mg_In", "note": "It lies on site 1 of In's 2 kinds (6 O at a mean 2.18 Å in the crystal) and site 2 of In's 2 kinds (6 O at a mean 2.19 Å in the crystal). Its own record has further notes. It's outside the gap in r²SCAN. The search for starts, in HSE06 or r²SCAN, met a state well under its own lowest Ga_In–Mg_In(+1), at this charge or another, in which the host had rearranged further or another defect had formed. That state wasn't taken as a start. The search for starts, in HSE06 or r²SCAN, met a state well under its own lowest Ga_In–Mg_In(0), at this charge or another, in which the host had rearranged further or another defect had formed. That state wasn't taken as a start.", "HSE06": 0.39, "DD-r²SCAN": 0.95, "HISS": 0.93}, {"member": "Al_In–Ga_In", "note": "It lies on site 1 of In's 2 kinds (6 O at a mean 2.18 Å in the crystal) and site 2 of In's 2 kinds (6 O at a mean 2.19 Å in the crystal). Its own record has further notes.", "HSE06": 0.67, "DD-r²SCAN": 1.24, "HISS": 1.21, "r²SCAN": 0.04}, {"member": "Ga_In–Zn_In", "note": "It lies on site 1 of In's 2 kinds (6 O at a mean 2.18 Å in the crystal) and site 2 of In's 2 kinds (6 O at a mean 2.19 Å in the crystal). Its own record has further notes. The search for starts, in HSE06 or r²SCAN, met a state well under its own lowest Ga_In–Zn_In(+1), at this charge or another, in which the host had rearranged further or another defect had formed. That state wasn't taken as a start. The search for starts, in HSE06 or r²SCAN, met a state well under its own lowest Ga_In–Zn_In(0), at this charge or another, in which the host had rearranged further or another defect had formed. That state wasn't taken as a start.", "HSE06": 0.52, "DD-r²SCAN": 1.09, "HISS": 1.06}, {"member": "Ga_In–Ga_In", "note": "It lies on site 1 of In's 2 kinds (6 O at a mean 2.18 Å in the crystal) and site 2 of In's 2 kinds (6 O at a mean 2.19 Å in the crystal). Its own record has further notes. It's outside the gap in r²SCAN.", "HSE06": 0.57, "DD-r²SCAN": 1.15, "HISS": 1.13, "r²SCAN": -0.06}]}, {"quantity": "the mean of the two charges' relaxation energies, in eV", "methods_and_checks": ["DFT, in supercells of 120 to 224 sites, with the screened hybrid HSE06, r²SCAN with 1/ε∞ of exact exchange (DD-r²SCAN), the middle-range hybrid HISS and plain r²SCAN. Each has its own band edges and its own curves, along the line between the two charges' minima. A small v is a vacancy. These missed their lab check: 20 in HSE06, mostly in GaN, were too large by 0.17 eV on average (53% of their mean), as an offset and not a factor, though changes within a host were good to 28%."], "members": [{"member": "Ga_In", "note": "It lies on site 1 of In's 2 kinds (6 O at a mean 2.18 Å in the crystal). Its own record has further notes. HSE06's, DD-r²SCAN's and HISS's rest on an extended curve.", "HSE06": 1.02, "DD-r²SCAN": 1.15, "HISS": 1.33}, {"member": "Ga_In–v_In", "note": "It lies on site 2 of In's 2 kinds (6 O at a mean 2.19 Å in the crystal) and site 2 of In's 2 kinds (6 O at a mean 2.19 Å in the crystal). Its own record has further notes.", "HSE06": 0.96, "DD-r²SCAN": 1.13, "HISS": 1.24, "r²SCAN": 0.41}, {"member": "Ga_In–O_i", "note": "It lies on site 2 of In's 2 kinds (6 O at a mean 2.19 Å in the crystal). r²SCAN's rests on an extended curve.", "HSE06": 1.31, "DD-r²SCAN": 1.4, "HISS": 1.54, "r²SCAN": 0.99}, {"member": "Ga_In–F_i", "note": "It lies on site 1 of In's 2 kinds (6 O at a mean 2.18 Å in the crystal). Its own record has further notes. HSE06's and DD-r²SCAN's rest on an extended curve.", "HSE06": 0.88, "DD-r²SCAN": 1.0}, {"member": "Ga_In–Mg_In", "note": "It lies on site 1 of In's 2 kinds (6 O at a mean 2.18 Å in the crystal) and site 2 of In's 2 kinds (6 O at a mean 2.19 Å in the crystal). Its own record has further notes. HSE06's, DD-r²SCAN's and r²SCAN's rest on an extended curve.", "HSE06": 1.27, "DD-r²SCAN": 1.39, "HISS": 1.3}, {"member": "Al_In–Ga_In", "note": "It lies on site 1 of In's 2 kinds (6 O at a mean 2.18 Å in the crystal) and site 2 of In's 2 kinds (6 O at a mean 2.19 Å in the crystal). Its own record has further notes. HSE06's, DD-r²SCAN's and r²SCAN's rest on an extended curve.", "HSE06": 1.18, "DD-r²SCAN": 1.37, "HISS": 1.44}, {"member": "Ga_In–Zn_In", "note": "It lies on site 1 of In's 2 kinds (6 O at a mean 2.18 Å in the crystal) and site 2 of In's 2 kinds (6 O at a mean 2.19 Å in the crystal). Its own record has further notes. HSE06's rests on an extended curve.", "HSE06": 1.01, "DD-r²SCAN": 1.11, "HISS": 1.34}, {"member": "Ga_In–Ga_In", "note": "It lies on site 1 of In's 2 kinds (6 O at a mean 2.18 Å in the crystal) and site 2 of In's 2 kinds (6 O at a mean 2.19 Å in the crystal). Its own record has further notes. HSE06's, DD-r²SCAN's, HISS's and r²SCAN's rest on an extended curve.", "HSE06": 1.26, "DD-r²SCAN": 1.36, "HISS": 1.5}]}, {"quantity": "the classical barrier to capturing an electron, in eV, where the level is in the gap and the curves give one under 2.5", "methods_and_checks": ["DFT, in supercells of 120 to 224 sites, with the screened hybrid HSE06, r²SCAN with 1/ε∞ of exact exchange (DD-r²SCAN), the middle-range hybrid HISS and plain r²SCAN. Each has its own band edges and its own curves, along the line between the two charges' minima. A small v is a vacancy. These missed their lab check: half of 16 in HSE06 were 0.12 to 2.3 eV where the measured activation energy is under 0.09, so a high one doesn't show that the real capture is slow."], "members": [{"member": "Ga_In", "note": "It lies on site 1 of In's 2 kinds (6 O at a mean 2.18 Å in the crystal). Its own record has further notes."}, {"member": "Ga_In–v_In", "note": "It lies on site 2 of In's 2 kinds (6 O at a mean 2.19 Å in the crystal) and site 2 of In's 2 kinds (6 O at a mean 2.19 Å in the crystal). Its own record has further notes."}, {"member": "Ga_In–O_i", "note": "It lies on site 2 of In's 2 kinds (6 O at a mean 2.19 Å in the crystal).", "HSE06": 0.0, "DD-r²SCAN": 0.03, "HISS": 0.02, "r²SCAN": 0.0}, {"member": "Ga_In–F_i", "note": "It lies on site 1 of In's 2 kinds (6 O at a mean 2.18 Å in the crystal). Its own record has further notes. HSE06's and DD-r²SCAN's rest on an extended curve."}, {"member": "Ga_In–Mg_In", "note": "It lies on site 1 of In's 2 kinds (6 O at a mean 2.18 Å in the crystal) and site 2 of In's 2 kinds (6 O at a mean 2.19 Å in the crystal). Its own record has further notes. HSE06's and DD-r²SCAN's rest on an extended curve."}, {"member": "Al_In–Ga_In", "note": "It lies on site 1 of In's 2 kinds (6 O at a mean 2.18 Å in the crystal) and site 2 of In's 2 kinds (6 O at a mean 2.19 Å in the crystal). Its own record has further notes."}, {"member": "Ga_In–Zn_In", "note": "It lies on site 1 of In's 2 kinds (6 O at a mean 2.18 Å in the crystal) and site 2 of In's 2 kinds (6 O at a mean 2.19 Å in the crystal). Its own record has further notes. HSE06's, DD-r²SCAN's and HISS's rest on an extended curve."}, {"member": "Ga_In–Ga_In", "note": "It lies on site 1 of In's 2 kinds (6 O at a mean 2.18 Å in the crystal) and site 2 of In's 2 kinds (6 O at a mean 2.19 Å in the crystal). Its own record has further notes."}]}, {"quantity": "the classical barrier to capturing a hole, in eV, where the level is in the gap and the curves give one under 2.5", "methods_and_checks": ["DFT, in supercells of 120 to 224 sites, with the screened hybrid HSE06, r²SCAN with 1/ε∞ of exact exchange (DD-r²SCAN), the middle-range hybrid HISS and plain r²SCAN. Each has its own band edges and its own curves, along the line between the two charges' minima. A small v is a vacancy. These missed their lab check: half of 16 in HSE06 were 0.12 to 2.3 eV where the measured activation energy is under 0.09, so a high one doesn't show that the real capture is slow."], "members": [{"member": "Ga_In", "note": "It lies on site 1 of In's 2 kinds (6 O at a mean 2.18 Å in the crystal). Its own record has further notes. HSE06's, DD-r²SCAN's and HISS's rest on an extended curve.", "DD-r²SCAN": 0.01, "HISS": 0.05}, {"member": "Ga_In–v_In", "note": "It lies on site 2 of In's 2 kinds (6 O at a mean 2.19 Å in the crystal) and site 2 of In's 2 kinds (6 O at a mean 2.19 Å in the crystal). Its own record has further notes. HSE06's, DD-r²SCAN's and HISS's rest on an extended curve.", "HSE06": 0.0, "DD-r²SCAN": 0.04, "HISS": 0.01, "r²SCAN": 0.01}, {"member": "Ga_In–O_i", "note": "It lies on site 2 of In's 2 kinds (6 O at a mean 2.19 Å in the crystal). DD-r²SCAN's, HISS's and r²SCAN's rest on an extended curve.", "HSE06": 0.0, "DD-r²SCAN": 0.03, "HISS": 0.0, "r²SCAN": 0.06}, {"member": "Ga_In–F_i", "note": "It lies on site 1 of In's 2 kinds (6 O at a mean 2.18 Å in the crystal). Its own record has further notes. HSE06's and DD-r²SCAN's rest on an extended curve.", "HSE06": 0.08, "DD-r²SCAN": 0.0}, {"member": "Ga_In–Mg_In", "note": "It lies on site 1 of In's 2 kinds (6 O at a mean 2.18 Å in the crystal) and site 2 of In's 2 kinds (6 O at a mean 2.19 Å in the crystal). Its own record has further notes. HSE06's, DD-r²SCAN's and HISS's rest on an extended curve.", "DD-r²SCAN": 0.04, "HISS": 0.05}, {"member": "Al_In–Ga_In", "note": "It lies on site 1 of In's 2 kinds (6 O at a mean 2.18 Å in the crystal) and site 2 of In's 2 kinds (6 O at a mean 2.19 Å in the crystal). Its own record has further notes. HSE06's, DD-r²SCAN's, HISS's and r²SCAN's rest on an extended curve.", "HSE06": 0.06, "DD-r²SCAN": 0.0, "HISS": 0.02}, {"member": "Ga_In–Zn_In", "note": "It lies on site 1 of In's 2 kinds (6 O at a mean 2.18 Å in the crystal) and site 2 of In's 2 kinds (6 O at a mean 2.19 Å in the crystal). Its own record has further notes. HSE06's, DD-r²SCAN's and HISS's rest on an extended curve.", "HSE06": 0.05, "DD-r²SCAN": 0.0, "HISS": 0.01}, {"member": "Ga_In–Ga_In", "note": "It lies on site 1 of In's 2 kinds (6 O at a mean 2.18 Å in the crystal) and site 2 of In's 2 kinds (6 O at a mean 2.19 Å in the crystal). Its own record has further notes. HSE06's, DD-r²SCAN's and HISS's rest on an extended curve.", "DD-r²SCAN": 0.01, "HISS": 0.04}]}]}